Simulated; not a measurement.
{"title": "FNO breaking the Si–Si back bond of (*Si)₂(*SiCl)SiCl, on Si(100)-(2×1), with one Cl on each dimer atom", "sort": "cleavage of a back bond", "process": "chemical etching, by neutral molecules or atoms in a vacuum, with no ions, light or solvent", "equation": "(*Si)₂(*SiCl)SiCl + FNO(g) → (*Si)(*SiCl)SiClF + *Si(NO)", "notation": "A star marks an atom that is bound to the rest of the solid, a dot a dangling bond, and (g) one molecule or atom in the gas.", "surface": "Si(100)-(2×1), with one Cl on each dimer atom.", "molecules": ["FNO, nitrosyl fluoride"], "series": [{"series": "A molecule breaks one of a surface atom's bonds (the proton's relay: none; the surface: Si(100)-(2×1), with one Cl on each dimer atom; the site: 1; the bond: to *Si (a back bond); the atom's end groups: Cl; the atom's bonds to the solid: 3)", "what_changes": "the etchant", "here": "FNO"}, {"series": "A molecule breaks one of a surface atom's bonds (the etchant: FNO; the proton's relay: none; the surface: Si(100)-(2×1), with one Cl on each dimer atom; the site: 1; the atom's end groups: Cl; the atom's bonds to the solid: 3; the kind of bond: one to the solid)", "what_changes": "the bond", "here": "to *Si (a back bond)"}, {"series": "A molecule breaks one of a surface atom's bonds (the etchant: FNO; the proton's relay: none; the atom's end groups: Cl; the atom's bonds to the solid: 3; the kind of bond: one to the solid)", "what_changes": "the surface and its site, and where an atom has unlike bonds the one that breaks", "here": "Si(100)-(2×1), with one Cl on each dimer atom; site 1; (*Si)₂(*SiCl)SiCl; bond to *Si (a back bond)"}], "method": {"slab": "The slab was cut from the bulk crystal, with 7 atomic layers and an H-capped back. The lowest 2 layers and their H are held. For this record DFT relaxed all but the 32 held atoms of the slab's 80 (Si₅₆H₁₆Cl₈), in a periodic cell of 10.87 by 10.87 Å at 90° (1.18 nm²) that is 27.5 Å high. The cell's sides and the held atoms' places were set beforehand, with our DFT code, another plane-wave PAW code.", "dft": "Plane-wave PAW DFT in VASP 6.6.1, with a cutoff of 500 eV, a 2×2 mesh of k-points shifted from Γ by 0.5 and 0.5 of a step, Gaussian smearing of 0.01 eV and a dipole correction. Each gas is one molecule in a box, at the same cutoff. The PAW datasets are VASP's Cl_h, F_GW_new, H_GW, N_GW_new, O_GW_new and Si, whose projectors are applied in real space on slabs. Structures were converged on r²SCAN+rVV10's own forces, to 0.03 eV/Å unless a doubt says otherwise, by our optimiser, in which a learned potential only chooses the next point. Each energy is then a single point from a fresh start, with its total moment held at a whole number. Where a closed shell on a slab had orbitals that polarise easily, or a narrow gap, a start with opposed moments was tried too, and a triplet if that won, if the gap was narrow or, in r²SCAN+rVV10, if one atom had filled and empty levels close together. A molecule with a small gap was tried at other total moments. Other methods began from r²SCAN+rVV10's moments, and on a slab kept an open shell's total. The lowest state is given, and that search can miss a lower one. The values in HSE06-D3(BJ), rev-vdW-DF2 and RPBE are such single points on r²SCAN+rVV10's structures, and not those methods' own minima or saddles. RPBE has no dispersion term, so can put a state that dispersion binds, as it does a large adsorbed molecule, far too high. Short launches in RPBE start each run, seed its spins, and print the charges of r²SCAN+rVV10's orbitals, which they then hold still. Their energies and forces, of which VASP can warn, aren't used. HSE06's exact exchange is on VASP's coarser grid (PRECFOCK = Fast), which by an estimate puts about 1% of such cases off by 0.02 to 0.05 eV, or over 10% of a small value.", "search": "Paths were searched with the potential PET-MAD (PET-MAD-S 1.6, learned from r²SCAN without spin), with D3(BJ) added. From 2 choices of reacting atoms it relaxed 96 poses with the bonds half made, tried to climb from 3 of them to saddles, and drove the bonds from 26 other starts, and found 8 paths, repeats included. 3 of the lowest paths were then tried in DFT. A path, or another reaction altogether, may exist. Beside those counts, a second search from 22 new starts, with another learned potential, offered DFT no further path. Paths that begin after some other reaction were refused. Products with no other broken bond were also sought from every side of the bond. A further try sought open lines along which to lead the etchant to the bond, but none looked promising in PET-MAD, so DFT followed none. The adsorbed complex was relaxed from a minimum that this try or an earlier search had met.", "zero_point_terms": "They are harmonic, from the vibrations of 11 atoms at and around the reacting bonds, with all the others held. DFT's are from central differences of 0.03 Å, which soften the turning of an X–H, so that a free H₂'s or HF's reads up to about 200i cm⁻¹. "}, "known_errors": ["Where 17 saddles from the same search were set against experiments, mostly for small molecules on silicon and metals, r²SCAN+rVV10's energy from the gas was off by 0.38 eV on average (70% of their mean size), and too low in 16. Against seven measured activation energies of eliminations from silanes, halodisilanes and germanes in the gas, r²SCAN+rVV10 with zero-point terms was off by 0.18 eV on average (8%), and missed our mark on the changes between like reactions (0.28 eV off, or about 100% of their mean size). On those molecules ωB97M-V (7%) and CCSD(T) (5%) met our marks. The highest step of one atom's removal didn't predict the measured activation energies of eight whole etches of Si and SiO₂, and missed our mark. Three of those, all by halogens or their atoms, had a stage for which no path to a stable product was found, and the other five were off by 0.8 eV on average (about 80%). These checks, and any counts of repeated searches, are from calculations in our DFT code, another code. The quickest 26 of 28 steps that were searched afresh in both codes had the same sort of outcome, though in one a search found only a part of the path. Their r²SCAN+rVV10 barriers and other energies differed by a mean 0.018 eV (under 2%), and by at most 0.05 eV but for two reaction energies (0.13 and 0.28 eV), whose searches probably found different products. The other 2 weren't compared.", "In a random 44 steps with a whole barrier, a harder search from another seed moved that by a mean 0.04 eV (3%), and lowered no highest saddle by over 0.05 eV, but in two it found only a barrier 0.3 or 0.5 eV (5 or 48%) higher. Of eight with a partial or stray path, it lowered one by 1.05 eV (75% of those barriers' mean). Of 11 with no barrier, it gave a saddle in one. ", "Energies are electronic ones, extrapolated to no smearing, with no zero-point, thermal or entropy terms and no spin–orbit coupling. They hold for this slab and coverage, and the slab's size wasn't varied for this case."], "doubts": ["In this step both of the molecule's halves form new bonds. A step in which one atom is taken and the rest escapes as a radical wasn't searched, and may be easier.", "Some of these results are doubtful; see the notes after them."], "reacting_bonds": {"mechanism_searched": "The reacting Si atom gains F, and the Si atom from which it parts gains NO.", "where_the_product's_search_began": "directly", "bonds_to_form": ["Si49–F81", "Si41–N82"], "bonds_to_break": ["F81–N82", "Si49–Si41"]}, "outcome": "No path for this step was found, so the barrier is unknown. The search ended thus: “The etchant had already reacted where the path began.” The product is the lowest that a separate search with the potential found, relaxed by DFT.", "values": [{"quantity": "barrier", "definition": "No path was found.", "eV": null}, {"quantity": "adsorption energy", "definition": "The energy of the adsorbed complex less that of the reactants apart. It's negative where the gas binds, before it reacts. Only places near the reacting sites were searched.", "eV": {"r²SCAN+rVV10": -0.21, "HSE06-D3(BJ)": 0.05, "rev-vdW-DF2": -0.17, "RPBE": 0.59}, "agreement": "The slab's 3 methods with dispersion disagree on the sign, and span 0.26 eV, or 124% of r²SCAN+rVV10's value. RPBE, without dispersion, has the opposite sign to r²SCAN+rVV10.", "zero_point_term_to_add_eV": {"r²SCAN+rVV10": 0.02}}, {"quantity": "reaction energy, with further reactions", "definition": "The energy of the surface after the step less that of the reactants apart. It's negative where the step releases energy. It isn't that of the equation as written, since other bonds have changed too (in the surface after the step, Si34–N82, Si48–O83 and Si49–O83 formed, and Si48–Si49 and N82–O83 parted).", "eV": {"r²SCAN+rVV10": -5.77, "HSE06-D3(BJ)": -5.47, "rev-vdW-DF2": -5.1, "RPBE": -3.95}, "agreement": "The slab's 3 methods with dispersion agree on the sign, and span 0.67 eV, or 12% of r²SCAN+rVV10's value. RPBE, without dispersion, has the same sign as r²SCAN+rVV10.", "zero_point_term_to_add_eV": {"r²SCAN+rVV10": 0.1}}], "states": {"about": "All of these are r²SCAN+rVV10's, unless a key names another method. An atom's number is its place in the cell, and a bonded neighbour is any atom within about 1.3 times the sum of the covalent radii, which at a saddle can be a mere contact. Energies count from the surface before the step, with any arriving gas far away. Stiff vibrations are the harmonic ones above 1300 cm⁻¹, of the atoms around the reacting bonds alone. A slab's gap and edges are those of the whole thin slab at its k-points, surface states and underside included, so they aren't the material's own. Those points omit Γ, so they can overstate even the slab's gap, and serve only to compare states. Where a molecule has no bound empty level, its LUMO is a state of its box. The dipole is the whole cell's, and is positive where its positive end is on top. Bader's charges are left out where their basins were doubtful, and on a slab with covalent bonds between like atoms, where their signs can mislead. Hirshfeld's are on another scale, and are usually several times smaller. ", "in_order": [{"state": "the surface before the step", "is": "a minimum", "lengths_Å": {"Si49–Si41": 2.35}, "bonded_neighbours_Å": {"Si41": "Si37 2.35, Si50 2.35, Si49 2.35, Si34 2.37", "Si49": "Cl73 2.06, Si41 2.35, Si48 2.35, Si52 2.42"}, "hirshfeld_charges_e": {"Si41": -0.01, "Si49": 0.1}, "gap_eV": {"r²SCAN+rVV10": 1.51, "HSE06-D3(BJ)": 1.95}, "band_edges_from_the_vacuum_eV": {"r²SCAN+rVV10": {"highest_filled": -6.21, "lowest_empty": -4.71}, "HSE06-D3(BJ)": {"highest_filled": -6.55, "lowest_empty": -4.6}}, "dipole_e_Å": -0.65}, {"state": "the arriving gas", "is": "a molecule of NOF", "lengths_Å": {"F81–N82": 1.54}, "stiff_vibrations_per_cm": [1976], "bonded_neighbours_Å": {"F81": "N82 1.54", "N82": "O83 1.13, F81 1.54"}, "hirshfeld_charges_e": {"F81": -0.21, "N82": 0.19}, "homo_lumo_gap_eV": {"r²SCAN+rVV10": 4.02, "HSE06-D3(BJ)": 5.59}}, {"state": "the adsorbed complex", "is": "a minimum off the path, the lowest that was found with the gas whole, which may lie at another site", "energy_eV": -0.21, "lengths_Å": {"F81–N82": 1.72, "F81–Si49": 2.75, "F81–Si52": 2.76}, "stiff_vibrations_per_cm": [2075], "bonded_neighbours_Å": {"Si49": "Cl73 2.07, Si48 2.35, Si41 2.36, Si52 2.43", "Si52": "Cl76 2.07, Si43 2.35, Si44 2.36, Si49 2.43", "F81": "N82 1.72", "N82": "O83 1.11, F81 1.72"}, "hirshfeld_charges_e": {"Si49": 0.1, "Si52": 0.1, "F81": -0.19, "N82": 0.23}, "gap_eV": {"r²SCAN+rVV10": 0.38, "HSE06-D3(BJ)": 1.18}, "dipole_e_Å": -0.18}, {"state": "the surface after the step", "is": "a minimum", "energy_eV": -5.77, "lengths_Å": {"Si49–F81": 1.6, "Si41–N82": 1.6, "F81–N82": 3.18, "Si49–Si41": 3.42}, "bonded_neighbours_Å": {"Si41": "N82 1.60, Si50 2.29, Si37 2.33", "Si49": "F81 1.60, O83 1.62, Cl73 2.02, Si52 2.34", "F81": "Si49 1.60", "N82": "Si41 1.60, Si34 1.68"}, "hirshfeld_charges_e": {"Si41": 0.24, "Si49": 0.38, "F81": -0.15, "N82": -0.39}, "gap_eV": {"r²SCAN+rVV10": 1.39, "HSE06-D3(BJ)": 1.87}, "band_edges_from_the_vacuum_eV": {"r²SCAN+rVV10": {"highest_filled": -6.02, "lowest_empty": -4.63}, "HSE06-D3(BJ)": {"highest_filled": -6.38, "lowest_empty": -4.5}}, "dipole_e_Å": -0.56, "other_bonds_since_the_reactants": "Si34–N82, Si48–O83 and Si49–O83 formed, and Si48–Si49 and N82–O83 parted"}]}, "structures": {"about": "Positions in Å of the reacting groups and the atoms that hold them, with the vacuum along +z. The minima and saddles are r²SCAN+rVV10's. The slab is periodic in its plane, so two bonded atoms may be printed a cell apart.", "the surface before the step": "Si34 2.72 8.15 12.47; Si37 5.44 5.44 12.24; Si41 4.14 6.73 13.72; Si48 1.42 4.01 13.72; Si49 3.22 4.93 14.93; Si50 5.94 7.65 14.93; Si52 4.93 3.22 14.93; Cl73 2.73 5.43 16.86", "the surface after the step": "Si34 2.56 8.24 12.43; Si37 5.51 5.38 12.28; Si41 4.64 6.84 13.88; Si48 1.41 3.95 13.77; Si49 3.60 4.31 15.94; Si50 6.33 7.66 15.20; Si52 5.23 2.91 15.00; Cl73 3.00 3.61 17.73; F81 4.25 5.75 16.23; N82 3.19 7.51 13.80; O83 2.39 4.66 14.92"}, "notes_on_the_results": {"doubts": ["By the surface after the step, Si34–N82, Si48–O83 and Si49–O83 formed, and Si48–Si49 and N82–O83 parted too. The equation doesn't show that, and the energies include it."]}, "run_times": ["search for the step's paths with the learned potential PET-MAD and D3(BJ), 2 runs (83 atoms): 1,576 to 4,818 s each on 16 vCPUs (AMD EPYC).", "starts for a second search with the learned potential PET-MAD and D3(BJ), 2 runs (83 atoms): 144 to 208 s each on 8 vCPUs (AMD EPYC).", "searches for saddles and their ends with a learned potential, and not DFT, 2 runs (83 atoms): 103 to 179 s each on one shared H100.", "search for the lowest product with the learned potential PET-MAD and D3(BJ) (83 atoms): 292 s on 16 vCPUs (AMD EPYC).", "single points on a second search's paths with the learned potential PET-MAD and D3(BJ) (83 atoms): 48 s on 4 vCPUs (AMD EPYC).", "single points of a molecule or a capped cluster in HSE06-D3(BJ), ωB97M-V, r²SCAN+rVV10, in a triple-zeta basis, in PySCF, 5 runs (3 to 17 atoms): 19 to 176 s each on 8 vCPUs (AMD EPYC).", "CCSD(T) of a molecule or a capped cluster in a triple-zeta basis, with MP2 in a quadruple-zeta one, in PySCF, 2 runs (3 to 14 atoms): 12 to 149 s each on 8 vCPUs (AMD EPYC).", "CCSD(T) of a molecule or a capped cluster in a triple-zeta basis, with MP2 in a quadruple-zeta one, in PySCF, 3 runs (17 atoms): 524 to 647 s each on 16 vCPUs (AMD EPYC, Intel Xeon).", "search for open lines to the bond with the learned potential PET-MAD and D3(BJ) (83 atoms): 512 s on 16 vCPUs (AMD EPYC).", "search for an intact product with the learned potential PET-MAD and D3(BJ) (83 atoms): 396 s on 16 vCPUs (AMD EPYC)."]}